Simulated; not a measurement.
{"formula": "Li3P", "space_group": "P6_3/mmc", "property": "refractive index and optical absorption", "method": {"name": "r²SCAN by independent particles, moved to HSE06's gap, without excitons, local fields, phonons or spin–orbit coupling", "program": "dft", "known_error": "In our tests on 54 crystals with direct gaps over 1.2 eV, it missed the refractive index measured below the gap by 3% on average, while Abbe numbers were about a quarter too high, and absorption near the edge was often only half the measured."}, "notes": ["The onsets share the error of HSE06's gap. In our tests on 150 semiconductors to which it gave 1 to 4 eV, HSE06 missed the measured gap by 0.3 eV on average, and was up to about 1 eV too narrow in ionic ones.", "Coordinates of k are in the reciprocal axes of the conventional cell."], "caution": "Some of these results are doubtful; see the notes after them.", "structure": {"cell": {"a": 4.229, "c": 7.557}, "sites": [["Li", "2b", 0, 0, 0.25], ["Li", "4f", "1/3", "2/3", 0.5843], ["P", "2c", "1/3", "2/3", 0.25]], "relaxed_in": "r²SCAN", "starting_structure": "a measured one from the Crystallography Open Database"}, "values": {"refractive_index_at_long_wavelengths": 2.49, "electronic_permittivity": 6.19, "refractive_index_at_589_nm": 2.73, "refractive_index_at_589_nm_by_polarisation": {"across c": 2.7, "along c": 2.8}, "birefringence_at_long_wavelengths": 0.053, "birefringence_at_589_nm": 0.103, "abbe_number": null, "onset_of_direct_absorption_at_1_per_μm_eV": 2.82, "onset_above_band_gap_eV": 1.52, "onset_of_direct_absorption_at_10_per_μm_eV": 2.98, "direct_absorption_at_589_nm_per_μm": 0, "efficiency_of_an_ideal_solar_cell_0.5_μm_thick_by_direct_absorption_percent": 2.5}, "ground_state": {"method": "r²SCAN", "program": "dft", "energy_above_hull_meV_per_atom": 0, "magnetic_order": "none"}, "notes_on_the_results": {"notes": ["Every transition is moved up by 0.29 eV, which makes the least direct gap 2.82 eV, as in HSE06. The band gap in HSE06 is 1.30 eV, and without phonons nothing is absorbed between the two.", "The transition across r²SCAN's least direct gap, at a point near k = (0.3, 0.3, 0), is allowed: its Kane energy 2|p|²/m is 1.70 eV, as a mean over polarisations (2.5 across c and 0.00 along c). Another strong transition lies only 0.11 eV higher, and isn't counted.", "The polarisations' onsets lie close together: their spread, from where one reaches 1 per μm to where all do, is 0.03 eV.", "Up to 10 eV, the mean ε₂, smoothed, has peaks of 13 at 4.9 eV and 10 at 6.2 eV.", "The mean index rises by 0.2557 from 656 to 486 nm, for an Abbe number of 6.8, which doesn't count, since with phonons the crystal would absorb some of that light across its indirect gap.", "Sunlight (AM1.5G) offers 35.8 mA/cm² above the band gap of 1.30 eV, of which a film 500 nm thick on a mirror, with no reflection at its front, absorbs 2.9 by direct transitions. With only the radiative loss of a perfect absorber with that gap, a film's efficiency would be 2.5%. With so indirect a gap a real film also absorbs with a phonon's help, as silicon does, and could be far more efficient.", "The remaining notes are on the crystal's structure and ground state.", "Learned potentials relaxed some other structures of this formula and put them higher, and DFT didn't calculate them, so one may still be lower.", "At its size, the gap in r²SCAN is typically 20 to 40% too narrow, by our tests, and can be under half the real one."]}, "run_times": {"this_property": ["HSE06 single point with band energies (8 atoms, 196 k-points, bands at 2 k-points): 10 s on 16 vCPUs (AMD EPYC).", "r²SCAN single point with independent-particle optics, 2 runs (8 atoms, 196 k-points): 3 s (1 k-point for the optics, 14 empty bands) and 24 s (26 empty bands) on 4 vCPUs (AMD EPYC).", "Together these used 4.5 vCPU-minutes."]}}